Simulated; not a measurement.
{"formula": "CuZnTe2", "space_group": "R3m", "property": "orbital make-up of the electronic states", "method": {"name": "r²SCAN+rVV10, with Löwdin's projections of the states", "program": "our DFT code", "known_error": "In our tests on 61 crystals, our DFT code and VASP agreed within 0.05 eV on a centre and 1 point on a share nine times in ten, but another choice of orbitals often changes a share by 10 to 60% of itself, and typically moves a centre by 0.1 eV, or by 0.3 for an early metal's d and 0.7 for a metal's p."}, "notes": ["Our DFT code projects the states on free atoms' orbitals, made orthogonal by Löwdin's method, and our own script averages over energy, so counts and shares are approximate.", "A shell's centre is the mean energy of the middle 80% of its filled states, over all its element's atoms, and its marks are the means around their 10% and 90% points. Its count includes its share of the bonds, so a formally empty shell has one too.", "In our tests against measurement (in arXiv:1505.05245 and arXiv:2007.11150), r²SCAN put the d states of Zn and Cd 1.6 to 3.2 eV too high.", "Energies are from the Fermi level, and states are counted down to −12 eV, or −17 for Zn 3d, Te 5s and Te 5p. A shell may have gaps between its marks, so its centre is a mean and needn't be a level. Weight in a distant band can pull a mark far out, and the centre too.", "Densities of states are of both spins, and are converged to about 5%, except beside narrow peaks and in dips. Those at the Fermi level are averaged over about 0.1 eV, so beside a steep edge they take in its tail.", "The rest of the states lies in shells that aren't named, such as most elements' outer s, or in no orbital, as between the atoms. Most metals' empty p shells aren't projected on, so their neighbours' counts and shares take in part of that weight.", "These states are calculated without spin–orbit coupling, which would split Te 5p."], "values": {"filled_shells": {"Cu 3d": {"electrons_per_atom": 9.7, "centre_eV": -2.5, "lower_mark_eV": -3.5, "upper_mark_eV": -1.2}, "Zn 3d": {"electrons_per_atom": 10.0, "centre_eV": -6.87, "lower_mark_eV": -7.0, "upper_mark_eV": -6.7}, "Te 5s": {"electrons_per_atom": 1.9, "centre_eV": -11.18, "lower_mark_eV": -11.7, "upper_mark_eV": -7.7}, "Te 5p": {"electrons_per_atom": 4.8, "centre_eV": -2.55, "lower_mark_eV": -4.9, "upper_mark_eV": -0.5}}, "states_at_the_fermi_level_per_eV_per_atom": 0.45, "mean_states_per_eV_per_atom_in_ranges_from_the_fermi_level": {"−1.5 to 0 eV": 0.8, "−0.3 to 0 eV": 0.6, "0 to 0.3 eV": 0.37, "0 to 1.5 eV": 0.17}, "shares_at_the_fermi_level_percent": {"Te 5p": 70, "Cu 3d": 22, "Zn 3d": 1, "Te 5s": 1, "the rest": 6}, "states_at_the_fermi_level_per_eV_per_atom_of_its_element": {"Cu 3d": 0.4, "Zn 3d": 0.018, "Te 5s": 0.009, "Te 5p": 0.63}}, "structure": {"cell": {"a": 4.186, "c": 20.709}, "sites": [["Cu", "3a", 0, 0, 0], ["Zn", "3a", 0, 0, 0.497], ["Te", "3a", 0, 0, 0.371], ["Te", "3a", 0, 0, 0.8767]], "relaxed_in": "r²SCAN+rVV10", "starting_structure": "a calculated one from the Alexandria database"}, "ground_state": {"method": "r²SCAN+rVV10", "program": "our DFT code", "energy_above_hull_meV_per_atom": 44, "magnetic_order": "none"}, "notes_on_the_results": {"notes": ["Within 1.5 eV of the Fermi level the density of states, per eV and atom and averaged over about 0.1 eV, is highest (0.96) at −1.25 eV. Within 1.5 eV of the Fermi level it is lowest (0.000) at the upper end of that range."]}, "run_times": {"this_property": ["Our DFT code, r²SCAN+rVV10 single point with density of states (4 atoms, 10×10×10 k-mesh, 18×18×18 k-mesh for the density of states): 28 s on 16 vCPUs (AMD EPYC)."]}}